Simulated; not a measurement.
{"formula": "SiAsTe3", "space_group": "R-3", "property": "point defect", "of": {"defect": "O on Te's site"}, "method": {"name": "r²SCAN+rVV10 supercell at one k-point, searched from several starting structures in PBEsol, corrected for its size, and set against HSE06's band edges", "program": "VASP 6.6.1, with our DFT code for the band edges and the permittivity, and pydefect 0.10.1 for the correction", "known_error": "This sort of defect wasn't checked systematically, but donors' levels deeper than 0.1 eV were 0.4 eV from measured ones on average, and anion vacancies' 0.6 eV; formation energies were 0.5 eV off for Schottky and Frenkel pairs, nearly all in halides, and a like calculation of neutral oxygen vacancies was 0.8 eV off."}, "notes": ["Charges from +2 to −2 were calculated, in a supercell of 50 atoms whose images lie 10.7 Å apart. There, at one mean-value k-point, away from Γ, VASP relaxed 18 defect structures with PBEsol, and then, with r²SCAN+rVV10, the best at each charge that the defect held. A relaxation stops, often at its first step in the second functional, once it is predicted to gain under 4 meV more in the first or 8 meV in the second, and that gain is counted. One that runs out of steps may have up to 50 meV left. The size correction (after Kumagai and Oba) uses a static permittivity of 12 to 66 by axis.", "O₂ is taken as no richer than at 1000 K and 1 bar, and all else is at 0 K.", "An electron that might trap itself beside it wasn't sought. Only the nearest neighbours are listed, so longer bonds may be left out.", "The remaining notes are on the crystal's structure and ground state.", "Without spin–orbit coupling, a narrow gap in r²SCAN+rVV10 of a compound of Sb, Te, Hg or Tl can be too wide as well as too narrow.", "With spin–orbit coupling a gap in r²SCAN+rVV10 is usually too narrow, so it needn't be nearer the real one than the gap without."], "caution": "Some of these results are doubtful; see the notes after them.", "structure": {"cell": {"a": 6.964, "c": 21.235}, "sites": [["Si", "6c", 0, 0, 0.0537], ["As", "6c", 0, 0, 0.3317], ["Te", "18f", 0.0026, 0.3488, 0.9127]], "relaxed_in": "r²SCAN+rVV10", "starting_structure": "a guess, made by putting other elements into another crystal's structure, and relaxing or resizing it with learned potentials"}, "values": {"host_band_gap_eV": 1.03, "stable_charges": [0, -2], "further_charges_may_be_stable": true, "transition_levels": [{"charges": "0/-2", "above_valence_band_eV": 0.76, "below_conduction_band_eV": 0.27}], "formation_energy_with_fermi_level_at_valence_band_top_eV": {"0": 2.61, "-2": 4.12}, "formation_energy_with_fermi_level_in_mid_gap_eV": 2.61, "growth_for_these_energies": {"favours_the_defect": "most", "chemical_potentials_from_elements_at_0_K_eV": {"O": -4.46, "Te": 0.0}, "in_equilibrium_with": ["solid SiTe₂ (structure by analogy)", "solid SiO₂ from the Materials Project"]}}, "ground_state": {"method": "r²SCAN+rVV10", "program": "our DFT code", "energy_above_hull_meV_per_atom": 2, "magnetic_order": "none"}, "notes_on_the_results": {"notes": ["Aligned by the mean electrostatic potential, HSE06's valence-band top lies 0.15 eV below r²SCAN+rVV10's, and its conduction-band bottom 0.11 eV above r²SCAN+rVV10's, whose gap is 0.77 eV with the supercell's settings. These values leave out spin–orbit coupling, which narrows the ground state's gap by 0.11 eV. Unless it is said below, a deep level stays put while those edges move, so its depth changes by that edge's shift.", "The level (0/−2) is where those two charges cross, but the charge −1 may be stable between them, since its hole might trap itself in so polar a crystal, and no distortion that would trap it was calculated. The charge of 0 may not be stable at all, since the state at a charge of −1 may lie lower.", "At a charge of 0, it has 1 Si at 1.64 Å and 1 As at 2.00 Å, where Te had 1 Si at 2.52 Å and 2 As at 2.90 to 2.97 Å (of which 1 As is now 3.42 Å away), and lies 1.0 Å off the site. At a charge of −2, it has 1 Si at 1.66 Å and 1 As at 1.88 Å, where Te had 1 Si at 2.52 Å and 2 As at 2.90 to 2.97 Å (of which 1 As is now 3.25 Å away), and lies 0.9 Å off the site, and one Si atom has moved 1.2 Å towards the defect's site.", "These energies put the crystal 2 meV per atom above its competing phases of other formulas, which is within the functional's error, so it is taken as level with them, which narrows the chemical potentials' range or fixes them.", "These further numbers aren't settled. A state at a charge of −1 isn't counted, since a carrier might trap itself more deeply. If it is counted, then by r²SCAN+rVV10's own states, at +2, 0, −1 and −2, the metastable (−1/−2) lies 0.46 eV above the valence-band top.", "With the Fermi level at the valence-band top, the formation energy is 5.30 eV at a charge of +2. By these runs that charge is never stable, and in a larger cell the defect may not keep it."]}, "run_times": {"this_property": ["Our DFT code, r²SCAN single point, 2 runs (10 atoms): 8 s (50 k-points) and 16 s (162 k-points) on 4 vCPUs (AMD EPYC).", "Our DFT code, r²SCAN single point with band energies, 2 runs (10 atoms, 98 k-points): 9 s (bands at 89 k-points) and 10 s (bands at 67 k-points) on 16 vCPUs (AMD EPYC).", "Our DFT code, r²SCAN single point with band energies, 3 runs (10 atoms): from 6 s (81 k-points, bands at 4 k-points) to 18 s (98 k-points, bands at 45 k-points) on 4 vCPUs (AMD EPYC), summing to 37 s.", "Our DFT code, HSE06 single point with band energies (10 atoms, 4×4×4 k-mesh, bands at 2 k-points): 3.4 min on 16 vCPUs (Intel Xeon).", "Our DFT code, r²SCAN DFPT Γ-point phonons, permittivity and Born charges with their ground state (10 atoms, 98 k-points, further k-points of its own for the field's response): 1.9 min on 16 vCPUs (AMD EPYC).", "pydefect, finite-size charge corrections, 17 runs: 2 to 4 s each on 4 vCPUs, summing to 53 s.", "Its runs, timed or not, include those on the perfect crystal, and any on an element, but not those behind its hull of competing phases."]}}